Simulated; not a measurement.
{"formula": "CuGaSe2", "space_group": "I-42d", "property": "core-level binding energy in X-ray photoemission", "of": {"line": "Cu 2p3/2"}, "method": {"name": "HSE06 without the valence electrons' spin–orbit coupling, with a core electron taken out of one atom in a supercell of 64 atoms, and the valence electrons relaxed (ΔSCF)", "program": "dft", "known_error": "In our tests without moments, this calculation in HSE06 put 15 measured lines of elements past Ti too low by 0.4 to 2.8 eV, so only differences between one element's crystals should be set against measurements."}, "notes": ["The hole leaves the supercell charged. The DFT code adds 0.19 eV for its periodic images, with the electrons' permittivity of 9.5 to 9.6 that it gives in r²SCAN.", "Counted from the valence band's top, an energy tells as much of that top as of the atom's charge, and a spectrum that is counted from the Fermi level would lie higher.", "The energies are the calculation's own, with no measured line to set their scale. In the supercell, the DFT code's search for a lower state of the electrons was off. Satellites, vibrations and surfaces are left out.", "The remaining notes are on the crystal's structure and ground state.", "r²SCAN puts Cu's and Ag's filled d levels too high, so such a compound's gap is typically 0.6 to 1.1 eV too narrow, and can close."], "values": {"binding_energy_from_the_valence_band_top_eV": 929.65, "counted_from": "the valence band's top"}, "structure": {"cell": {"a": 5.608, "c": 11.099}, "sites": [["Cu", "4a", 0, 0, 0], ["Ga", "4b", 0, 0, 0.5], ["Se", "8d", 0.2464, 0.25, 0.125]], "relaxed_in": "r²SCAN", "starting_structure": "a measured one from the Crystallography Open Database"}, "ground_state": {"method": "r²SCAN", "program": "dft", "energy_above_hull_meV_per_atom": 0, "magnetic_order": "none"}, "notes_on_the_results": {"notes": ["The same calculation in plain r²SCAN gives 935.54 eV. Part of that difference is the core's own, and alike in all of the element's crystals."]}, "run_times": {"this_property": ["HSE06 single point (8 atoms, 72 k-points): 24 s on 16 vCPUs (AMD EPYC).", "r²SCAN DFPT permittivity and Born charges with their ground state (8 atoms, 200 k-points, further k-points of its own for the field's response): 32 s on 16 vCPUs (AMD EPYC).", "pydefect, image-charge correction: 2 s on 4 vCPUs (AMD EPYC).", "HSE06 ΔSCF core-level binding energy from a ground state and a spin-polarised core-hole run (64 atoms, 9 k-points): 89 min on 32 vCPUs (AMD EPYC).", "r²SCAN single point (8 atoms, 72 k-points): 7 s on 4 vCPUs (AMD EPYC).", "r²SCAN ΔSCF core-level binding energy from a ground state and a spin-polarised core-hole run (64 atoms, 9 k-points): 2.8 min on 16 vCPUs (AMD EPYC).", "Together these used 48 vCPU-hours."]}}